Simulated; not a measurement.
{"formula": "Au3Sn2", "space_group": "P-3m1", "property": "Mössbauer parameters", "of": {"nucleus": "119Sn"}, "method": {"name": "r²SCAN", "program": "dft", "known_error": "In our tests its isomer shifts missed 27 measured ones by 0.12 mm/s on average, and its splittings were typically a quarter off, and too large for tin(II)."}, "notes": ["The parameters are for atoms at rest. Velocities are for the γ ray of 23.87 keV. The splitting has the sign of eQVzz, for the excited level's tabulated quadrupole moment Q of −132 mb (Stone, IAEA, INDC(NDS)-0833, 2021).", "The isomer shift is against CaSnO₃ or SnO₂, from the density at the nucleus by a straight line that is fitted to the measured shifts of 27 sites. How well it ranks similar crystals hasn't been tested.", "Spin–orbit coupling is left out, which can move the gradients at and beside Au and Sn. In our tests it moved some heavy elements' by next to nothing, and Bi's in Bi₂Se₃ by over half."], "values": {"sites": {"Sn": {"isomer_shift_mm_per_s": 2.45, "quadrupole_splitting_mm_per_s": -0.79, "Vzz_1e21_V_per_m2": 9.47, "asymmetry": 0, "Vzz_axis": "along c (towards a neighbouring Au)"}}}, "structure": {"cell": {"a": 4.641, "c": 6.014}, "sites": [["Au", "1a", 0, 0, 0], ["Au", "2d", "1/3", "2/3", 0.2119], ["Sn", "2d", "1/3", "2/3", 0.6999]], "relaxed_in": "r²SCAN", "starting_structure": "a calculated one from the Alexandria database"}, "ground_state": {"method": "r²SCAN", "program": "dft", "energy_above_hull_meV_per_atom": 57, "magnetic_order": "none"}, "notes_on_the_results": {"notes": ["By Löwdin's projections, Sn's valence shell holds 1.72 s and 2.66 p electrons, of which the p orbital along the axis of Vzz holds 0.84 electrons, and the two across it 0.91 each on average. These counts move charge from anions to cations, so they compare only between sites with like neighbours, and to about 0.03 electron. In our tests an imbalance of under 0.2 electron followed the gradient poorly. In a few test crystals an s electron was worth about +3.6 mm/s of shift, and a p electron −0.4."]}, "run_times": {"this_property": ["r²SCAN single point with electric field gradients (5 atoms, 3,888 k-points): 12 s on 16 vCPUs (AMD EPYC).", "r²SCAN single point with electric field gradients (5 atoms, 2,112 k-points): 28 s on 4 vCPUs (Intel Xeon).", "r²SCAN single point (5 atoms, 864 k-points): 18 s on 4 vCPUs (Intel Xeon).", "Together these used 6.3 vCPU-minutes."]}}